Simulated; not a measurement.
{"formula": "KYZnCl6", "space_group": "P-31c", "property": "band gap", "method": {"name": "HSE06, without phonons or spin–orbit coupling, but for the values that name the coupling", "program": "dft"}, "values": {"band_gap_eV": 5.99, "gap_type": "direct", "valence_top_at": "Γ", "conduction_bottom_at": "Γ", "least_direct_gap_eV": 5.99, "band_gap_with_spin_orbit_eV": 5.97}, "structure": {"cell": {"a": 6.63, "c": 13.246}, "sites": [["K", "2b", 0, 0, 0], ["Y", "2c", "1/3", "2/3", 0.25], ["Zn", "2d", "2/3", "1/3", 0.25], ["Cl", "12i", 0.0195, 0.3793, 0.6405]], "relaxed_in": "r²SCAN+rVV10", "starting_structure": "a calculated one from the Alexandria database"}, "ground_state": {"method": "r²SCAN+rVV10", "program": "dft", "energy_above_hull_meV_per_atom": 38, "band_gap_eV": 5.01, "magnetic_order": "none"}, "notes_on_the_results": {"notes": ["The gap with spin–orbit coupling is HSE06's, less the 0.02 eV that the coupling takes from the gap in r²SCAN on this structure."], "on_the_method": {"known_error": "In our tests on ten ionic halides to which it gave 4 to 6 eV, HSE06 was 1.1 to 2.6 eV narrower than the measured band gap."}}, "run_times": {"this_property": ["HSE06 single point with band energies (18 atoms, 12 k-points, bands at 3 k-points): 24 s on 16 vCPUs (Intel Xeon).", "r²SCAN single point, 2 runs (18 atoms): 19 s (32 k-points) and 26 s (108 k-points) on 4 vCPUs (Intel Xeon).", "r²SCAN single point with band energies (18 atoms, 32 k-points, bands at 30 k-points): 6 s on 16 vCPUs (Intel Xeon).", "r²SCAN single point with band energies (18 atoms, 32 k-points, bands at 3 k-points): 17 s on 4 vCPUs (Intel Xeon).", "r²SCAN+SOC single point with band energies (18 atoms, 32 k-points, with a search for the band edges over many further k-points): 22 s on 16 vCPUs (Intel Xeon).", "Together these used 18 vCPU-minutes.", "Of these, the runs added for a study of the band edges with spin–orbit coupling (methods run: r²SCAN, r²SCAN+SOC) used 12 vCPU-minutes.", "A calculation may also rest on runs that weren't added for it."]}}